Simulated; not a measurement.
{"formula": "BaFe4O7", "space_group": "P6_3/m", "property": "surface energy and band edges", "of": {"face": "(1 0 -1 0)", "termination": "BaFe2O4, with Fe4O6 at 1.54 Å beneath it as cut"}, "method": {"name": "r²SCAN+U (U = 2.5 eV on Fe) on a slab, with HSE06 for the band edges that are marked so", "program": "dft", "known_error": "Magnets with a gap are untested, and on ten faces of other crystals ionisation energies were on average 0.8 eV too low in r²SCAN and 0.4 eV off in HSE06, and up to 1.7 and 1.1 too low. No slab in those tests had a U."}, "notes": ["The slab was started in the crystal's magnetic order, and no other was tried at the face.", "The band edges are the crystal's own, and leave out the face's states in the gap.", "The moments are sizes, for each element's outermost atoms, however deep those lie. Each is within a sphere whose radius is about 0.4 of its atom's shortest bond, so a change in that bond at the face changes the value by that alone.", "The cut breaks 11.2 Fe–O (1.99 to 2.06 Å) and 8.4 Ba–O (2.85 to 2.98 Å) bonds per nm², for the two new faces together.", "With a U, the d or f electrons at a face may have several states, and no other was sought.", "The slab is bare and stoichiometric. A learned potential (PET-OMat) chose its cut and starting positions, from which r²SCAN+U relaxed it, with its middle held. A reconstruction may have been missed.", "The remaining notes are on the crystal's structure and ground state.", "In our tests on oxides, the gap in r²SCAN with a U missed measured ones by 0.5 eV on average, and was about as often too wide as too narrow.", "r²SCAN+U can choose the wrong magnetic order, or give one to a crystal that really has none."], "structure": {"cell": {"a": 5.163, "c": 13.835}, "sites": [["Ba", "2c", "1/3", "2/3", 0.25], ["Fe", "4e", 0, 0, 0.1156], ["Fe", "4f", "1/3", "2/3", 0.5083], ["O", "2a", 0, 0, 0.25], ["O", "12i", 0.0093, 0.3556, 0.0818]], "relaxed_in": "r²SCAN+U (U = 2.5 eV on Fe)", "starting_structure": "a measured one from the Crystallography Open Database", "slab": {"atoms": 120, "thickness_A": 22.4, "surface_cell": {"a": 5.16, "b": 13.84, "gamma": 90.0}}}, "values": {"surface_energy_J_per_m2": 1.02, "ionisation_energy_eV": 5.51, "electron_affinity_eV": 3.18, "ionisation_energy_hse06_eV": 6.16, "electron_affinity_hse06_eV": 2.88, "gap_at_face_eV": 2.07, "filled_surface_states_above_valence_top_eV": 0.14, "empty_surface_states_below_conduction_bottom_eV": 0.12, "tensile_surface_stress_averaged_over_directions_N_per_m": 0.3, "outer_atoms_move_out_from_slab_middle_A": {"Ba": -0.16, "Fe": -0.26, "O": 0.0}, "moment_within_spheres_of_topmost_atoms_μB": {"Fe": 3.6}, "their_moment_within_spheres_in_the_crystal_μB": {"Fe": 3.95}}, "ground_state": {"method": "r²SCAN+U", "program": "dft", "energy_above_hull_meV_per_atom": 0, "magnetic_order": "antiferromagnetic"}, "run_times": {"this_property": ["The learned potential PET-OMat, first guess at the structure, which DFT may not use (24 atoms): 7 s on 4 vCPUs (AMD EPYC).", "The learned potential PET-OMat, screening and relaxations of candidate slabs, 5 runs: from 64 s (at most 96 atoms, 1 face) to 6.5 min (at most 200 atoms, 6 faces) on 16 vCPUs, summing to 15 min.", "r²SCAN+U relaxation in a fixed cell, 8 runs (spin-polarised, cell with vacuum): from 16 s (24 atoms, 16 k-points, 5 steps) to 4.6 min (120 atoms, 8 k-points, 6 steps) on 16 vCPUs (AMD EPYC), summing to 20 min.", "r²SCAN+U single point, 13 runs (spin-polarised): from 13 s (24 atoms, 48 k-points) to 5.6 min (120 atoms, 8 k-points, cell with vacuum) on 16 vCPUs, summing to 18 min.", "r²SCAN+U single point, 3 runs (24 atoms, spin-polarised): from 18 s (32 k-points) to 25 s (16 k-points, cell with vacuum) on 4 vCPUs (AMD EPYC), summing to 66 s.", "r²SCAN+U single point with band energies, 4 runs (spin-polarised, cell with vacuum): from 59 s (48 atoms, 16 k-points, bands at 14 k-points) to 6.8 min (120 atoms, 8 k-points, bands at 22 k-points) on 16 vCPUs (AMD EPYC), summing to 19 min.", "r²SCAN+U single point with band energies (24 atoms, 32 k-points, bands at 1 k-point, spin-polarised): 15 s on 4 vCPUs (AMD EPYC).", "HSE06 single point with band energies (24 atoms, 32 k-points, bands at 2 k-points, spin-polarised): 76 s on 16 vCPUs (AMD EPYC).", "HSE06 single point, 4 runs (spin-polarised, cell with vacuum): from 45 s (24 atoms, 9 k-points) to 4.3 min (72 atoms, 3 k-points) on 16 vCPUs (AMD EPYC), summing to 13 min.", "Together these used 23 vCPU-hours.", "These runs were for 4 cuts of its faces together."]}}